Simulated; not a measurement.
{"formula": "Cu2CdGeS4", "space_group": "Pmn2_1", "property": "point defect", "of": {"defect": "Cd vacancy"}, "method": {"name": "HSE06 supercell at one k-point, with the atoms held where r²SCAN left them after a search in PBEsol, and corrected for its size", "program": "VASP 6.6.1, with our DFT code for the band gap and the permittivities, and pydefect 0.10.1 for the correction", "known_error": "This sort of defect wasn't checked systematically, but donors' levels deeper than 0.1 eV were 0.3 eV from measured ones on average, and anion vacancies' 0.5 eV."}, "notes": ["Charges from +2 to −2 were calculated, in a supercell of 64 atoms whose images lie 11.9 Å apart. There, at one mean-value k-point, away from Γ, VASP relaxed 22 defect structures with PBEsol, and then, with r²SCAN, the best at each charge that the defect held. A relaxation stops, often at its first step in the second functional, once it is predicted to gain under 4 meV more in the first or 8 meV in the second, and that gain is counted. One that runs out of steps may have up to 50 meV left. The size correction (after Kumagai and Oba) uses a static permittivity of 9.8 to 10.7 by axis.", "At a charge of 0 or above, the vacancy's holes can bond the anions around it in many ways. So further starting structures brought those anions together, or moved one towards the empty site. The most promising new structures, if any, were also relaxed in r²SCAN, and count where it finds them clearly lower. A still lower one isn't ruled out.", "The remaining notes are on the crystal's structure and ground state.", "r²SCAN puts Cu's and Ag's filled d levels too high, so such a compound's gap is typically 0.6 to 1.1 eV too narrow, and can close."], "caution": "Some of these results are doubtful; see the notes after them.", "structure": {"cell": {"a": 7.698, "b": 6.536, "c": 6.293}, "sites": [["Cu", "4b", 0.2494, 0.172, 0], ["Cd", "2a", 0, 0.3423, 0.498], ["Ge", "2a", 0, 0.6776, 0.9958], ["S", "2a", 0, 0.3451, 0.9027], ["S", "2a", 0, 0.7047, 0.3523], ["S", "4b", 0.2304, 0.8449, 0.863]], "relaxed_in": "r²SCAN", "starting_structure": "a measured one from the Crystallography Open Database"}, "values": {"host_band_gap_eV": 1.67, "stable_charges": [0, -1, -2], "further_charges_may_be_stable": true, "transition_levels": [{"charges": "0/-1", "above_valence_band_eV": null, "below_conduction_band_eV": null}, {"charges": "-1/-2", "above_valence_band_eV": null, "below_conduction_band_eV": null}]}, "ground_state": {"method": "r²SCAN", "program": "our DFT code", "energy_above_hull_meV_per_atom": 0, "magnetic_order": "none"}, "notes_on_the_results": {"notes": ["VASP then ran HSE06 on three of the defect's structures and on the perfect cell, with the atoms held. Those are the states that were stable in r²SCAN or might become so, and the hybrid hasn't tested any other charge. The valence-band top is the perfect cell's highest level, moved by r²SCAN's step from its k-point to the true top, and the gap of 1.7 eV is HSE06's by our DFT code.", "A carrier is widely spread in the hybrid. In so small a cell its exchange with itself and the size correction then make its level too deep, so that isn't settled. In our tests such acceptors came out 0.15 to 0.35 eV deeper than measured.", "As the Fermi level rises through the gap, the defect's charge goes from 0 to −1, then −2. (0/−1) isn't settled: at a charge of 0, a further hole may well be held like the one before it, but this method can't show by how much. (−1/−2) isn't settled, and came out 0.47 eV above the valence-band top and 1.20 eV below the conduction-band bottom. It isn't known whether the defect can turn positive.", "Counting from the valence-band top, the study from r²SCAN's energies, in the same gap, has (0/−1) not settled; (−1/−2) not settled. Not all of that study's levels are settled.", "At a charge of −2, its 4 nearest S (at first 2.55 Å away) move about 0.15 Å inwards. At a charge of −1, with one unpaired electron, its 4 nearest S (at first 2.55 Å away) move about 0.15 Å inwards.", "At a charge of −1 a carrier has a wide orbital, which in so small a cell gains up to 0.10 eV too much by exchange with itself, so it may be bound that much less.", "These further numbers aren't settled. By HSE06's own states, at 0, −1 and −2, (0/−1) lies 0.15 eV inside the valence band. The energy of so spread a hole depends on the cell. At its one k-point, the perfect crystal's highest filled level lies 0.13 eV below the valence-band top, and the hole gains up to 0.10 eV by exchange with itself.", "The study in r²SCAN has these doubts, which the hybrid hasn't tested. With the Fermi level at the conduction-band bottom, Cu on Cd's site and a distant vacancy of Cu together cost 0.6 eV less, so there this vacancy may turn into such a pair."]}, "run_times": {"this_property": ["Our DFT code, r²SCAN single point (16 atoms, 36 k-points): 9 s on 4 vCPUs (AMD EPYC).", "Our DFT code, HSE06 single point (16 atoms, 54 k-points): 75 s on 16 vCPUs (AMD EPYC).", "Our DFT code, r²SCAN single point with band energies (16 atoms, 64 k-points, bands at 4 k-points): 14 s on 4 vCPUs (AMD EPYC).", "Our DFT code, r²SCAN DFPT Γ-point phonons, permittivity and Born charges with their ground state (16 atoms, 72 k-points, 504-point k-mesh for the density and further k-points of its own for the field's response): 3.0 min on 16 vCPUs (AMD EPYC).", "pydefect, finite-size charge corrections, 16 runs: 1 to 3 s each on 4 vCPUs, summing to 33 s.", "Its runs, timed or not, include those on the perfect crystal, and the semilocal search for the defect's structures."]}}